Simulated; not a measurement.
{"formula": "BaMg9Al3", "space_group": "C2/m", "property": "plasma frequency and Fermi velocity", "method": {"name": "r²SCAN", "program": "The DFT code and BoltzTraP2 26.3.1", "known_error": "In our tests on 28 metals, its plasma frequencies missed the measured ones by 13% in the median and were mostly too high, most of all in the magnets Fe and FeSn, at 1.7 and 2.6 times the measured."}, "notes": ["BoltzTraP2 interpolated the bands from 4599 irreducible k-points. The sums over the Fermi surface are at 300 K, without spin–orbit coupling. The plasma frequency is Drude's, unscreened. All electrons are taken to have one mean free path λ, which isn't calculated. Correlations that make electrons heavier are left out."], "structure": {"cell": {"a": 5.788, "b": 14.413, "c": 7.766, "beta": 112.04}, "sites": [["Ba", "2a", 0, 0, 0], ["Mg", "2c", 0, 0, 0.5], ["Mg", "8j", 0.1053, 0.3876, 0.218], ["Mg", "8j", 0.1776, 0.1788, 0.3505], ["Al", "2d", 0, 0.5, 0.5], ["Al", "4e", 0.25, 0.25, 0]], "relaxed_in": "r²SCAN", "starting_structure": "a calculated one from the Alexandria database"}, "values": {"plasma_frequency_eV": 4.37, "rms_fermi_velocity_1e5_m_per_s": 7.31, "resistivity_times_mean_free_path_1e-16_ohm_m2": 20.1, "lowest_plasma_frequency_eV": 3.55, "highest_plasma_frequency_eV": 5.46, "resistivity_times_mean_free_path_along_best_axis_1e-16_ohm_m2": 14.4, "resistivity_times_mean_free_path_along_worst_axis_1e-16_ohm_m2": 27.1}, "ground_state": {"method": "r²SCAN", "program": "dft", "energy_above_hull_meV_per_atom": 15, "magnetic_order": "none"}, "notes_on_the_results": {"notes": ["The plasma frequency is 5.46 eV at 2° from a, 3.87 at 2° from the normal to the ab plane and 3.55 along b, with a root mean square of 4.37. On their own k-mesh, these sums have 0.32 states per eV and atom at the Fermi level.", "The resistivity times λ is 14.4 × 10⁻¹⁶ Ω m² along a, 23.4 normal to the ab plane and 27.1 along b, with a harmonic mean of 20.1."]}, "run_times": {"this_property": ["r²SCAN single point with band energies, 10 runs (13 atoms, 192 k-points): from 11 s (bands at 93 k-points) to 79 s (bands at 2,300 k-points) on 16 vCPUs (AMD EPYC), summing to 5.0 min.", "BoltzTraP2, band interpolation and Boltzmann transport, 4 runs (13 atoms, 6 bands): from 3 s (93 irreducible k-points) to 11 s (1,646 irreducible k-points) on 4 vCPUs (AMD EPYC), summing to 24 s.", "BoltzTraP2, band interpolation and Boltzmann transport (13 atoms, 6 bands, 4,599 irreducible k-points): 52 s on 32 vCPUs (AMD EPYC).", "Together these used 1.8 vCPU-hours."]}}